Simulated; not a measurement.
{"formula": "C11H20N2O2", "space_group": "Pc", "property": "electric field gradients and quadrupole couplings", "method": {"name": "r²SCAN+rVV10", "program": "dft", "known_error": "In our tests on 74 crystals, 83 quadrupole couplings of various elements lay typically 10% from the measured ones, and within 25% four times in five, though small ones can be far off."}, "notes": ["The gradients are for atoms at rest. Vzz is the tensor's principal value of largest size. A coupling is the size of eQVzz/h, for the isotope's tabulated quadrupole moment Q (Stone, IAEA, INDC(NDS)-0833, 2021). A site's number counts its element's sites in the structure's order.", "Our tests had no ²H, and no ¹⁴N in a molecule. Where water or a CH₃, NH₃ or NH₄ group turns, a measured coupling is an average, and can be far smaller.", "The remaining notes are on the crystal's structure and ground state.", "In a crystal of molecules, the gap in r²SCAN+rVV10 was typically 35 to 45% narrower than by G₀W₀ in our tests."], "values": {"sites": {"C1": {"Vzz_1e21_V_per_m2": 0.43, "asymmetry": 0.24}, "C2": {"Vzz_1e21_V_per_m2": -0.43, "asymmetry": 0.64}, "C3": {"Vzz_1e21_V_per_m2": -0.42, "asymmetry": 0.46}, "C4": {"Vzz_1e21_V_per_m2": 1.17, "asymmetry": 0.57}, "C5": {"Vzz_1e21_V_per_m2": 3.91, "asymmetry": 0.52}, "C6": {"Vzz_1e21_V_per_m2": 2.61, "asymmetry": 0.21}, "C7": {"Vzz_1e21_V_per_m2": 2.45, "asymmetry": 0.69}, "C8": {"Vzz_1e21_V_per_m2": 1.03, "asymmetry": 0.65}, "C9": {"Vzz_1e21_V_per_m2": -0.38, "asymmetry": 0.57}, "C10": {"Vzz_1e21_V_per_m2": -0.41, "asymmetry": 0.8}, "C11": {"Vzz_1e21_V_per_m2": 0.44, "asymmetry": 0.25}, "H1": {"Vzz_1e21_V_per_m2": 2.81, "asymmetry": 0.02, "isotope": "2H", "quadrupole_coupling_size_MHz": 0.194, "highest_NQR_line_MHz": 0.147}, "H2": {"Vzz_1e21_V_per_m2": 2.75, "asymmetry": 0.03, "isotope": "2H", "quadrupole_coupling_size_MHz": 0.19, "highest_NQR_line_MHz": 0.144}, "H3": {"Vzz_1e21_V_per_m2": 2.83, "asymmetry": 0.02, "isotope": "2H", "quadrupole_coupling_size_MHz": 0.195, "highest_NQR_line_MHz": 0.147}, "H4": {"Vzz_1e21_V_per_m2": 2.71, "asymmetry": 0.03, "isotope": "2H", "quadrupole_coupling_size_MHz": 0.187, "highest_NQR_line_MHz": 0.142}, "H5": {"Vzz_1e21_V_per_m2": 2.74, "asymmetry": 0.02, "isotope": "2H", "quadrupole_coupling_size_MHz": 0.189, "highest_NQR_line_MHz": 0.143}, "H6": {"Vzz_1e21_V_per_m2": 2.66, "asymmetry": 0.04, "isotope": "2H", "quadrupole_coupling_size_MHz": 0.184, "highest_NQR_line_MHz": 0.14}, "H7": {"Vzz_1e21_V_per_m2": 2.72, "asymmetry": 0.06, "isotope": "2H", "quadrupole_coupling_size_MHz": 0.188, "highest_NQR_line_MHz": 0.144}, "H8": {"Vzz_1e21_V_per_m2": 2.76, "asymmetry": 0.15, "isotope": "2H", "quadrupole_coupling_size_MHz": 0.191, "highest_NQR_line_MHz": 0.15}, "H9": {"Vzz_1e21_V_per_m2": 3.24, "asymmetry": 0.16, "isotope": "2H", "quadrupole_coupling_size_MHz": 0.224, "highest_NQR_line_MHz": 0.177}, "H10": {"Vzz_1e21_V_per_m2": 2.68, "asymmetry": 0.04, "isotope": "2H", "quadrupole_coupling_size_MHz": 0.185, "highest_NQR_line_MHz": 0.141}, "H11": {"Vzz_1e21_V_per_m2": 2.7, "asymmetry": 0.05, "isotope": "2H", "quadrupole_coupling_size_MHz": 0.187, "highest_NQR_line_MHz": 0.142}, "H12": {"Vzz_1e21_V_per_m2": 2.7, "asymmetry": 0.03, "isotope": "2H", "quadrupole_coupling_size_MHz": 0.187, "highest_NQR_line_MHz": 0.141}, "H13": {"Vzz_1e21_V_per_m2": 2.71, "asymmetry": 0.02, "isotope": "2H", "quadrupole_coupling_size_MHz": 0.187, "highest_NQR_line_MHz": 0.141}, "H14": {"Vzz_1e21_V_per_m2": 2.82, "asymmetry": 0.02, "isotope": "2H", "quadrupole_coupling_size_MHz": 0.195, "highest_NQR_line_MHz": 0.147}, "H15": {"Vzz_1e21_V_per_m2": 2.81, "asymmetry": 0.02, "isotope": "2H", "quadrupole_coupling_size_MHz": 0.194, "highest_NQR_line_MHz": 0.147}, "H16": {"Vzz_1e21_V_per_m2": 2.73, "asymmetry": 0.02, "isotope": "2H", "quadrupole_coupling_size_MHz": 0.189, "highest_NQR_line_MHz": 0.143}, "H17": {"Vzz_1e21_V_per_m2": 2.72, "asymmetry": 0.02, "isotope": "2H", "quadrupole_coupling_size_MHz": 0.188, "highest_NQR_line_MHz": 0.142}, "H18": {"Vzz_1e21_V_per_m2": 2.8, "asymmetry": 0.02, "isotope": "2H", "quadrupole_coupling_size_MHz": 0.194, "highest_NQR_line_MHz": 0.146}, "H19": {"Vzz_1e21_V_per_m2": 2.72, "asymmetry": 0.03, "isotope": "2H", "quadrupole_coupling_size_MHz": 0.188, "highest_NQR_line_MHz": 0.142}, "H20": {"Vzz_1e21_V_per_m2": 2.8, "asymmetry": 0.02, "isotope": "2H", "quadrupole_coupling_size_MHz": 0.194, "highest_NQR_line_MHz": 0.146}, "O1": {"Vzz_1e21_V_per_m2": -14.2, "asymmetry": 0.3, "isotope": "17O", "quadrupole_coupling_size_MHz": 8.81, "highest_NQR_line_MHz": 2.6}, "O2": {"Vzz_1e21_V_per_m2": -13.2, "asymmetry": 0.61, "isotope": "17O", "quadrupole_coupling_size_MHz": 8.18, "highest_NQR_line_MHz": 2.31}, "N1": {"Vzz_1e21_V_per_m2": -5.34, "asymmetry": 0.35, "Vzz_axis": "at 89° to the line to its nearest atom, an H", "isotope": "14N", "quadrupole_coupling_size_MHz": 2.64, "highest_NQR_line_MHz": 2.21}, "N2": {"Vzz_1e21_V_per_m2": -8.42, "asymmetry": 0.26, "Vzz_axis": "at 83° to the line to its nearest atom, an H", "isotope": "14N", "quadrupole_coupling_size_MHz": 4.16, "highest_NQR_line_MHz": 3.39}}}, "structure": {"cell": {"a": 9.211, "b": 9.469, "c": 7.432, "beta": 114.37}, "sites": [["C", "2a", 0, 0.0559, 0], ["C", "2a", 0.0068, 0.3713, 0.4296], ["C", "2a", 0.1381, 0.3273, 0.6272], ["C", "2a", 0.2879, 0.2844, 0.6025], ["C", "2a", 0.396, 0.1257, 0.9], ["C", "2a", 0.4335, 0.249, 0.7942], ["C", "2a", 0.4454, 0.3173, 0.1027], ["C", "2a", 0.5772, 0.2179, 0.7463], ["C", "2a", 0.72, 0.1504, 0.9119], ["C", "2a", 0.8657, 0.1496, 0.8637], ["C", "2a", 0.8484, 0.4057, 0.4383], ["H", "2a", 0.0423, 0.0888, 0.1542], ["H", "2a", 0.0486, 0.4634, 0.3754], ["H", "2a", 0.102, 0.0571, 0.9611], ["H", "2a", 0.0963, 0.24, 0.6906], ["H", "2a", 0.1646, 0.4157, 0.7309], ["H", "2a", 0.2645, 0.1913, 0.5072], ["H", "2a", 0.3236, 0.3689, 0.5287], ["H", "2a", 0.3879, 0.1107, 0.1778], ["H", "2a", 0.4774, 0.4617, 0.909], ["H", "2a", 0.5364, 0.1503, 0.6152], ["H", "2a", 0.6117, 0.3188, 0.703], ["H", "2a", 0.6903, 0.0414, 0.9343], ["H", "2a", 0.748, 0.2064, 1.0516], ["H", "2a", 0.7598, 0.4398, 0.2945], ["H", "2a", 0.7993, 0.314, 0.4832], ["H", "2a", 0.8291, 0.1137, 0.711], ["H", "2a", 0.9079, 0.2584, 0.868], ["H", "2a", 0.8615, 0.4905, 0.5438], ["H", "2a", 0.9896, 0.2873, 0.3211], ["H", "2a", 0.9599, 0.0536, 0.4906], ["O", "2a", 0.3602, 0.005, 0.8386], ["O", "2a", 0.454, 0.3858, 0.2463], ["N", "2a", 0.4073, 0.1733, 0.0767], ["N", "2a", 0.4696, 0.3591, 0.944]], "relaxed_in": "r²SCAN+rVV10", "starting_structure": "a measured one from the Crystallography Open Database"}, "ground_state": {"method": "r²SCAN+rVV10", "program": "dft", "energy_above_hull_meV_per_atom": 75, "magnetic_order": "none"}, "notes_on_the_results": {"notes": ["By Löwdin's projections, N1's p orbital along the axis of Vzz holds 1.55 electrons, and the two across it 1.26 each on average; N2's p orbital along the axis of Vzz holds 1.64 electrons, and the two across it 1.23 each on average. These counts move charge from anions to cations, so they compare only between sites with like neighbours, and to about 0.03 electron. In our tests such counts followed large changes of a gradient, but not always those of about 10%."]}, "run_times": {"this_property": ["r²SCAN+rVV10 single point with electric field gradients (70 atoms, 72 k-points): 25 s on 16 vCPUs (AMD EPYC).", "r²SCAN+rVV10 single point (70 atoms, 72 k-points): 46 s on 16 vCPUs (AMD EPYC).", "Together these used 19 vCPU-minutes."]}}